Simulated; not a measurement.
{"formula": "Tm4O4(BO3)Cl", "space_group": "P2_1/c", "property": "elastic stiffness", "method": {"name": "r²SCAN, from the stresses under strains of about 1% with the atoms relaxed, at 0 K", "program": "our DFT code", "known_error": "In our tests of r²SCAN on semiconductors and insulators without moments, the bulk modulus was typically 6% from the measured one (167 crystals), and the shear modulus 4%, mostly too high (57)."}, "notes": ["The constants are the independent ones, in Voigt's notation, with x along a and y in the plane of a and b.", "The first three moduli are a polycrystal's, as Hill's means of Reuss's and Voigt's bounds, and they give the sound speeds and the Debye temperature. The hydrostatic bulk modulus is a single crystal's, in the limit of zero pressure. The minimum conductivity is Cahill's estimate of what vibrations alone would carry in the same solid fully disordered, at high temperature, and isn't the crystal's.", "An elastically stable crystal can still have unstable vibrations.", "With 4f held in the core, any softening from those electrons' order or their response to a strain is left out. In our tests on 19 such crystals of trivalent lanthanides, eight of them elements, the bulk modulus was typically 4% from the measured one.", "The remaining notes are on the crystal's structure and ground state.", "Tm is calculated as trivalent, with its 4f electrons held in the core, so their moment and levels are left out. Its PAW file is pslibrary's, regenerated with an added f projector that was set by agreement with VASP.", "Tm's empty 4f level may really lie below the conduction band, and narrow the gap.", "The gap in r²SCAN is usually too narrow, unless a real 4f level lies inside it."], "values": {"bulk_modulus_GPa": 122, "shear_modulus_GPa": 53.4, "young_modulus_GPa": 140, "poisson_ratio": 0.31, "elastically_stable": true, "elastic_constants_GPa": {"C11": 216, "C12": 91.2, "C13": 70.5, "C22": 227, "C23": 104, "C33": 202, "C44": 106, "C55": 35.1, "C66": 36.5, "C15": -9.2, "C25": -15.3, "C35": -38.4, "C46": -7.9}, "density_g_per_cm3": 8.0, "hydrostatic_bulk_modulus_GPa": 114, "bulk_modulus_bounds_GPa": [114, 131], "shear_modulus_bounds_GPa": [46.0, 60.7], "universal_anisotropy_index": 1.7, "bulk_over_shear_modulus": 2.29, "young_moduli_along_x_y_z_GPa": [173, 157, 121], "linear_compressibilities_along_x_y_z_per_TPa": [2.77, 1.76, 4.25], "longitudinal_sound_speed_km_per_s": 4.92, "transverse_sound_speed_km_per_s": 2.58, "mean_sound_speed_km_per_s": 2.89, "debye_temperature_K": 363, "minimum_lattice_thermal_conductivity_W_per_m_K": 1.0}, "structure": {"cell": {"a": 8.403, "b": 7.875, "c": 11.953, "beta": 118.92}, "sites": [["Tm", "4e", 0.0677, 0.1403, 0.4184], ["Tm", "4e", 0.0722, 0.6169, 0.4067], ["Tm", "4e", 0.295, 0.1239, 0.7768], ["Tm", "4e", 0.3178, 0.6147, 0.7778], ["B", "4e", 0.3701, 0.1317, 0.0859], ["O", "4e", 0.04, 0.1226, 0.5971], ["O", "4e", 0.0765, 0.6205, 0.5928], ["O", "4e", 0.1809, 0.1176, 0.2825], ["O", "4e", 0.1874, 0.6374, 0.2716], ["O", "4e", 0.2705, 0.1091, 0.9559], ["O", "4e", 0.3869, 0.2072, 0.6334], ["O", "4e", 0.4415, 0.5022, 0.6674], ["Cl", "4e", 0.3802, 0.6552, 0.0293]], "relaxed_in": "r²SCAN", "starting_structure": "a calculated one from the Materials Project"}, "ground_state": {"method": "r²SCAN", "program": "our DFT code", "energy_above_hull_meV_per_atom": 2, "magnetic_order_without_4f_moments": "none"}, "run_times": {"this_property": ["Our DFT code, r²SCAN relaxation in a fixed cell for the elastic constants, 9 runs (52 atoms, 30 k-points): from 28 s (5 steps) to 1.8 min (6 steps) on 16 vCPUs, summing to 9.7 min."]}}